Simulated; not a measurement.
{"formula": "TaFePd6", "space_group": "P4/mmm", "property": "electric field gradients and quadrupole couplings", "method": {"name": "r²SCAN", "program": "our DFT code", "known_error": "In our tests on 74 crystals, none a known magnet or with a U, 83 quadrupole couplings lay typically 10% from the measured ones, but small ones can be far off, and in four salts with nearly degenerate d orbitals Fe's Mössbauer splittings were mostly 1.6 to 3 times too large."}, "notes": ["The gradients are for atoms at rest. Vzz is the tensor's principal value of largest size. A coupling is the size of eQVzz/h, for the isotope's tabulated quadrupole moment Q (Stone, IAEA, INDC(NDS)-0833, 2021). A site's number counts its element's sites in the structure's order.", "Spin–orbit coupling is left out, which can move the gradients at and beside Ta. In our tests it moved some heavy elements' by next to nothing, and Bi's in Bi₂Se₃ by over half.", "The gradients are those of the magnetic state, whose order, uneven filling of the orbitals or slight distortion can give a site a gradient or an asymmetry that the structure's symmetry forbids. Where it makes a site's atoms differ, the largest is given. An NQR line leaves out the hyperfine field of that order, which would split it.", "The remaining notes are on the crystal's structure and ground state.", "r²SCAN can give a metal moments that are too large, or that the real one lacks, and can choose the wrong order."], "caution": "Some of these results are doubtful; see the notes after them.", "values": {"sites": {"Ta": {"Vzz_1e21_V_per_m2": -4.0, "asymmetry": 0.0, "isotope": "181Ta", "quadrupole_coupling_size_MHz": 307, "highest_NQR_line_MHz": 65.7}, "Fe": {"Vzz_1e21_V_per_m2": -1.18, "asymmetry": 0.0}, "Pd1": {"Vzz_1e21_V_per_m2": 7.7, "asymmetry": 0.98, "isotope": "105Pd", "quadrupole_coupling_size_MHz": 123, "highest_NQR_line_MHz": 32.6}, "Pd2": {"Vzz_1e21_V_per_m2": -7.6, "asymmetry": 0.0, "Vzz_axis": "at right angles to c", "isotope": "105Pd", "quadrupole_coupling_size_MHz": 121, "highest_NQR_line_MHz": 36.4}}}, "structure": {"cell": {"a": 5.521, "c": 3.884}, "sites": [["Ta", "1a", 0, 0, 0], ["Fe", "1c", 0.5, 0.5, 0], ["Pd", "2f", 0, 0.5, 0], ["Pd", "4k", 0.2491, 0.2491, 0.5]], "relaxed_in": "r²SCAN", "starting_structure": "a calculated one from the Alexandria database"}, "ground_state": {"method": "r²SCAN", "program": "our DFT code", "energy_above_hull_meV_per_atom": 0, "magnetic_order": "antiferromagnetic"}, "notes_on_the_results": {"notes": ["By Löwdin's projections, Pd1's d orbitals hold 9.31 electrons, and dxy + dx²−y² − (dxz + dyz)/2 − dz² is +0.13, with z along the axis of Vzz; Pd2's d orbitals hold 9.30 electrons, and dxy + dx²−y² − (dxz + dyz)/2 − dz² is −0.06, with z along the axis of Vzz. These counts move charge from anions to cations, so they compare only between sites with like neighbours, and to about 0.03 electron. A positive imbalance makes Vzz more positive, but uneven p orbitals, which aren't counted, often outweigh it.", "The gradient at Pd1 and Pd2 is what is left of large parts that cancel. In our repeats of gradients over 0.3 × 10²¹ V/m² that passed our other checks, our DFT code's and VASP's sizes differed by over a quarter at 3 of 36 sites of Pd and 12 of 55 of Pt.", "At Ta and Fe, a coarser mesh of k-points may change the gradient by up to a quarter, or by 0.04 × 10²¹ V/m² where it is small.", "Where the asymmetry is near 1, Vzz's sign and axis say little."]}, "run_times": {"this_property": ["Our DFT code, r²SCAN single point with electric field gradients, 2 runs (16 atoms, spin-polarised): 23 s (8×8×8 k-mesh) and 41 s (768 k-points) on 16 vCPUs (AMD EPYC).", "Our DFT code, r²SCAN single point (16 atoms, 8×8×8 k-mesh, spin-polarised): 33 s on 16 vCPUs (AMD EPYC).", "Together these used 26 vCPU-minutes."]}}